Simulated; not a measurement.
{"formula": "CaYbNi4Ge2", "space_group": "P-6m2", "property": "Bader charges", "method": {"name": "r²SCAN, with Bader's analysis of the density", "program": "our DFT code", "known_error": "In our tests on over 100 crystals, our DFT code's and VASP's mean charges of an element differed by 0.01 e in the median, and by about 0.3 e at most, in perchlorates, where our DFT code's match a calculation with all the electrons."}, "notes": ["A Bader charge is not an oxidation state: in a salt it's usually smaller, and in an alloy it also counts how the atoms share the space.", "Our own script averages the atoms' charges, and gives any maximum of the density on a bond between two like atoms of a non-metal or metalloid to those atoms.", "Electrons between the atoms, as in an electride, count as an atom's unless the density has a maximum there.", "The values leave out spin–orbit coupling.", "The remaining notes are on the crystal's structure and ground state.", "r²SCAN binds trivalent Yb too weakly, by about 0.6 eV for each Yb atom beyond its usual error, and divalent YbCl₂ by 0.4, in our tests against measurement. It also puts Yb's filled 4f levels too high, which narrows the gap of a compound of divalent Yb or closes it."], "caution": "The crystal's structure or ground state is in some doubt; see the notes after the results.", "structure": {"cell": {"a": 4.044, "c": 9.582}, "sites": [["Ca", "1a", 0, 0, 0], ["Yb", "1d", "1/3", "2/3", 0.5], ["Ni", "2g", 0, 0, 0.2983], ["Ni", "2h", "1/3", "2/3", 0.2126], ["Ge", "2i", "2/3", "1/3", 0.2546]], "relaxed_in": "r²SCAN", "starting_structure": "a calculated one from the Open Quantum Materials Database"}, "values": {"mean_charges_e": {"Ca": 1.39, "Yb": 1.43, "Ni": -0.51, "Ge": -0.39}, "mean_basin_volumes_Å3": {"Ca": 14.3, "Yb": 16.7, "Ni": 16.2, "Ge": 20.0}}, "ground_state": {"method": "r²SCAN", "program": "our DFT code", "energy_above_hull_meV_per_atom": 32, "magnetic_order": "none", "kind_of_order_is_decided_in_this_method": false}, "notes_on_the_results": {"notes": ["The remaining notes are on the crystal's structure and ground state.", "The magnetic order is undecided, since the lowest states are too close to rank with confidence.", "Spin–orbit coupling takes the ground state's density of states at the Fermi level from 0.76 to 1.40 per eV per atom. So large a change may come from a sharp peak, and is then unreliable."]}, "run_times": {"this_property": ["Our DFT code, r²SCAN single point with Bader charges (8 atoms, 864 k-points): 34 s on 4 vCPUs (AMD EPYC)."]}}